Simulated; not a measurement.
{"formula": "CrMnRu4Ga2", "space_group": "P4/mmm", "property": "magnetic moments under pressure", "method": {"name": "r²SCAN, from cells of slightly less and more volume with the shape and atoms relaxed, at 0 K", "program": "dft", "known_error": "In our tests of r²SCAN on three strongly magnetic metals, the net moment's fall with pressure was within 12% of the measured one in two of them, but three times too small in YFe₂, and in 29 crystals whose d ln m/d ln V was 1 or more, another meta-GGA found no magnetic order in half, and typically differed by a factor of two in the rest."}, "notes": ["The remaining notes are on the crystal's structure and ground state.", "r²SCAN can give a metal moments that are too large, or that the real one lacks, and can choose the wrong order."], "caution": "The crystal's structure or ground state is in some doubt; see the notes after the results.", "values": {"log_moment_slope_with_log_volume": 2.03, "hydrostatic_bulk_modulus_GPa": 223}, "structure": {"cell": {"a": 4.224, "c": 5.948}, "sites": [["Cr", "1a", 0, 0, 0], ["Mn", "1d", 0.5, 0.5, 0.5], ["Ru", "4i", 0, 0.5, 0.2522], ["Ga", "1b", 0, 0, 0.5], ["Ga", "1c", 0.5, 0.5, 0]], "relaxed_in": "r²SCAN", "starting_structure": "a calculated one from the Open Quantum Materials Database"}, "ground_state": {"method": "r²SCAN", "program": "dft", "energy_above_hull_meV_per_atom": 0, "magnetic_order": "antiferromagnetic"}, "notes_on_the_results": {"notes": ["With 2% less and more volume (steps of 0.02 in ln V), and the shape and atoms relaxed, in the same magnetic order, the pressure changes by +4.68 and −4.23 GPa, which is a bulk modulus of 223 GPa. Each 1% of volume changes a by 0.34% and c by 0.32%.", "The integral of the spin density's size, which is 0.80 μB per atom, changes by −4.05% when squeezed and by +4.07% when stretched, so d ln m/d ln V is 2.03.", "The remaining notes are on the crystal's structure and ground state.", "In its magnetic order, a distortion shifts atoms by up to 0.01 Å, which is averaged out in the structure that is given."]}, "run_times": {"this_property": ["r²SCAN relaxation in a fixed cell, 6 runs (16 atoms, 420 k-points, spin-polarised): from 43 s (1 step) to 2.1 min (3 steps) on 16 vCPUs (Intel Xeon), summing to 8.2 min."]}}